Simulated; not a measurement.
{"formula": "Gd3Si2O8Br", "space_group": "Ima2", "property": "relaxed structure and formation energy", "method": {"name": "r²SCAN", "program": "dft", "known_error": "On oxides and halides in our tests, it missed measured formation enthalpies by 0.07 eV per atom and volumes by 1% on average. Its competing phases and elements may have used any of our builds. Put on one zero, their energies agreed within 0.13 meV per atom in nine of ten, but about one magnetic run in fifty ended in another state."}, "notes": ["A learned potential took the relaxation's first steps, and DFT finished it. No distortion of lower symmetry was looked for, except any that an order of spins or orbitals brings, so the crystal may be unstable against one.", "The hull is built from a list of measured and predicted phases of these elements, in the same method. Most of those were relaxed by a learned potential and then loosely by DFT, which in a few left the potential's cell as it was.", "A label such as Gd1 counts that element's sites, in the structure's order.", "Our list of phases has no other structure of this formula, so none was compared.", "The gap in r²SCAN is typically 20 to 30% too narrow, by our tests.", "r²SCAN can choose the wrong magnetic order, or give one to a crystal that really has none."], "values": {"formation_energy_eV_per_atom": -3.387, "energy_above_hull_meV_per_atom": 0, "cohesive_energy_eV_per_atom": 6.63, "band_gap_eV": 3.75, "gap_is_direct": false, "least_direct_gap_eV": 3.79, "density_g_per_cm3": 6.16, "volume_Å3_per_atom": 14.17, "magnetic_order": "antiferromagnetic", "kind_of_order_is_decided_in_this_method": true, "net_moment_μB_per_formula_unit": 0.0, "dimensions_of_bonding": 3, "is_polar": true, "nearest_neighbours_Å": {"Si–O": 1.61, "Gd–O": 2.25, "Gd–Br": 2.91}, "neighbours": {"Gd1": "6 O (2 at 2.34, 2 at 2.35 and 2 at 2.67 Å) and 2 Br at 2.91 and 3.00 Å", "Gd2": "7 O at 2.25 to 2.72 Å and 1 Br at 3.04 Å", "Si": "4 O at 1.61 to 1.66 Å [SiO₄ tetrahedron, angles 103 to 117°]", "O1 and O2": "1 Si at 1.61 to 1.62 Å and 2 Gd at 2.25 to 2.39 Å", "O3": "1 Si at 1.64 Å and 3 Gd (1 at 2.37, 1 at 2.53 and 1 at 2.67 Å)", "O4": "1 Si at 1.66 Å and 3 Gd (1 at 2.34, 1 at 2.35 and 1 at 2.72 Å)", "Br": "4 Gd (1 at 2.91, 1 at 3.00 and 2 at 3.04 Å)"}, "shortest_distances_of_other_pairs_Å": {"Gd–Si": 3.1, "Gd–Gd": 3.61, "Si–Si": 3.84}, "lowest_mixture_of_other_formulas": [{"formula": "Gd2Si2O7", "space_group": "P-1", "share_of_atoms": 0.786, "formation_energy_eV_per_atom": -3.444, "structure_is_from": "the Materials Project"}, {"formula": "GdOBr", "space_group": "P4/nmm", "share_of_atoms": 0.214, "formation_energy_eV_per_atom": -3.176, "structure_is_from": "the Materials Project"}], "energy_above_that_mixture_meV_per_atom": 0}, "structure": {"cell": {"a": 18.159, "b": 6.268, "c": 6.973}, "sites": [["Gd", "4b", 0.25, 0.1299, 0], ["Gd", "8c", 0.0889, 0.6285, 0.2218], ["Si", "8c", 0.0994, 0.1217, 0.2317], ["O", "8c", 0.0318, 0.2107, 0.7204], ["O", "8c", 0.0949, 0.5493, 0.9045], ["O", "8c", 0.1146, 0.5279, 0.5422], ["O", "8c", 0.1747, 0.2273, 0.7419], ["Br", "4b", 0.25, 0.7516, 0.2626]], "relaxed_in": "r²SCAN", "before_relaxation": {"source": "a calculated one from the Materials Project", "space_group": "Ima2", "cell": {"a": 18.38, "b": 6.34, "c": 6.995}, "sites": [["Gd", "4b", 0.25, 0.1302, 0], ["Gd", "8c", 0.0875, 0.6304, 0.2297], ["Si", "8c", 0.0996, 0.1209, 0.238], ["O", "8c", 0.0325, 0.2102, 0.7312], ["O", "8c", 0.0953, 0.5514, 0.9114], ["O", "8c", 0.1132, 0.5288, 0.5466], ["O", "8c", 0.1754, 0.2323, 0.7463], ["Br", "4b", 0.25, 0.7353, 0.2374]]}}, "notes_on_the_results": {"notes": ["Through its 6 O and 2 Br, Gd1 shares faces with 2 Gd, edges with 4 Gd and 2 Si, and corners with 4 Gd and 2 Si. Through its 7 O and 1 Br, Gd2 shares a face with 1 Gd, edges with 4 Gd and 2 Si, and corners with 2 Gd and 3 Si. Through its 4 O, Si shares edges with 3 Gd, and corners with 4 Gd.", "The formation energy is relative to ferromagnetic hcp Gd, diamond Si, O₂ molecules and solid Br₂.", "The band gap is indirect, from a point near k = (1, 0.44, 0) to the zone-boundary point k = (1, 0, 0). The least direct gap lies at a point near k = (1, 0.33, 0). Here k is in the reciprocal axes of the conventional cell."]}, "run_times": {"relaxation_and_ground_state": ["The learned potential PET-OMat, first guess at the structure, which DFT may not use (28 atoms): 9 s on 4 vCPUs (Intel Xeon).", "r²SCAN single point, 11 runs (spin-polarised): from 29 s (28 atoms, 24 k-points) to 60 s (28 atoms, 24 k-points, light settings) on 4 vCPUs, summing to 7.8 min.", "r²SCAN single point, 10 runs (spin-polarised): from 12 s (28 atoms, 24 k-points, light settings) to 2.6 min (28 atoms, 120 k-points) on 16 vCPUs, summing to 6.2 min.", "r²SCAN single point (28 atoms, 120 k-points, spin-polarised): 4 s on one H100 GPU.", "r²SCAN relaxation (28 atoms, 24 k-points, spin-polarised, 6 steps): 39 s on 16 vCPUs (AMD EPYC).", "r²SCAN single point, 3 runs (spin-polarised, light settings): from 17 s (28 atoms, 48 k-points) to 29 s (56 atoms, 24 k-points) on 16 vCPUs (Intel Xeon), summing to 74 s.", "r²SCAN single point with band energies, 2 runs (28 atoms, 120 k-points, spin-polarised): 5 s (bands at 39 k-points) and 6 s (bands at 67 k-points) on one H100 GPU.", "Together these used 2.7 vCPU-hours and 15 s of an H100."]}}